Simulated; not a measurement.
{"formula": "Ti2Ta8Ir", "space_group": "C2/m", "property": "Bader charges", "method": {"name": "r²SCAN, with Bader's analysis of the density", "program": "our DFT code", "known_error": "In our tests on over 100 crystals, our DFT code's and VASP's mean charges of an element differed by 0.01 e in the median, and by about 0.3 e at most, in perchlorates, where our DFT code's match a calculation with all the electrons."}, "notes": ["Sites are numbered by element in the order of the structure's list, and are given only where an element's atoms differ by 0.05 e or more.", "A Bader charge is not an oxidation state: in a salt it's usually smaller, and in an alloy it also counts how the atoms share the space.", "Our own script averages the atoms' charges, and gives any maximum of the density on a bond between two like atoms of a non-metal or metalloid to those atoms.", "Electrons between the atoms, as in an electride, count as an atom's unless the density has a maximum there.", "The values leave out spin–orbit coupling."], "caution": "The crystal's structure or ground state is in some doubt; see the notes after the results.", "values": {"mean_charges_e": {"Ti": 1.0, "Ta": 0.03, "Ir": -2.2}, "charges_of_unlike_sites_e": {"Ta1": 0.08, "Ta2": 0.01, "Ta3": -0.21, "Ta4": 0.22}, "mean_basin_volumes_Å3": {"Ti": 11.0, "Ta": 18.1, "Ir": 23.9}}, "structure": {"cell": {"a": 15.328, "b": 4.604, "c": 5.399, "beta": 90.13}, "sites": [["Ti", "4i", 0.3618, 0, 0.1866], ["Ta", "4i", 0.0899, 0, 0.5529], ["Ta", "4i", 0.1792, 0, 0.0902], ["Ta", "4i", 0.2725, 0, 0.641], ["Ta", "4i", 0.4554, 0, 0.7283], ["Ir", "2a", 0, 0, 0]], "relaxed_in": "r²SCAN", "starting_structure": "a calculated one from the Alexandria database"}, "ground_state": {"method": "r²SCAN", "program": "our DFT code", "energy_above_hull_meV_per_atom": 80, "magnetic_order": "antiferromagnetic", "kind_of_order_is_decided_in_this_method": false}, "notes_on_the_results": {"notes": ["The remaining notes are on the crystal's structure and ground state.", "The magnetic order is undecided, since the lowest states are too close to rank with confidence. DFT often gives a metal weak moments that the real one lacks, so this one's may not be real."]}, "run_times": {"this_property": ["Our DFT code, r²SCAN single point with Bader charges (11 atoms, 480 k-points, spin-polarised): 3.4 min on 16 vCPUs (AMD EPYC)."]}}